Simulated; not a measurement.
{"formula": "La5InS8", "space_group": "I-4", "property": "second-order optical susceptibility", "method": {"name": "r²SCAN perturbation theory to third order, for the electrons at low frequency with the ions held", "program": "The DFT code, with our own scripts for the figures over directions", "known_error": "In our tests on CdTe, ZnGeP₂, GaAs and ZnO, whose gaps in r²SCAN are under 1.5 eV, the largest entries were 1.2, 1.2, 1.35 and 3.2 times those measured with infrared light (ZnO's by Zu et al., arXiv:2304.14532), and a smaller entry was far rougher."}, "notes": ["The response has local fields but no excitons, and keeps r²SCAN's own gap, which is about 1.2 eV on its k-mesh, though a mesh can miss the band edges.", "d is half of χ⁽²⁾, in Voigt's notation with x, y and z along a, b and c. Symmetry, and Kleinman's at low frequency, gives the entries that aren't listed, and all change sign in the inverted crystal.", "A powder's d is Kurtz and Perry's root mean square over orientations, which ignores phase matching. The largest d is a size, without its sign."], "values": {"powder_d_pm_per_V": 11.1, "largest_d_with_pump_and_harmonic_polarised_alike_pm_per_V": 15.1, "light_polarised_for_that_d": "at θ = 55° from z and φ = 34° from x", "d_pm_per_V": {"d14": 12.2, "d31": 4.9}, "refractive_indices_for_light_polarised": {"across c": 2.885, "along c": 2.843}, "miller_ratio_pm_per_V": 0.029}, "structure": {"cell": {"a": 8.864, "c": 8.732}, "sites": [["La", "2a", 0, 0, 0], ["La", "8g", 0.1342, 0.248, 0.6198], ["In", "2c", 0, 0.5, 0.25], ["S", "8g", 0.0745, 0.3166, 0.9371], ["S", "8g", 0.0768, 0.1645, 0.3015]], "relaxed_in": "r²SCAN", "starting_structure": "a calculated one from the Alexandria database"}, "ground_state": {"method": "r²SCAN", "program": "dft", "energy_above_hull_meV_per_atom": 38, "magnetic_order": "none"}, "notes_on_the_results": {"notes": ["Miller's ratio is the powder's d over the cube of the mean linear susceptibility. The run bounds its own numerical error at 0.02 pm/V in an entry of d.", "The remaining notes are on the crystal's structure and ground state.", "At its size, the gap in r²SCAN is typically 20 to 40% too narrow, by our tests, and can be under half the real one."]}, "run_times": {"this_property": ["r²SCAN DFPT Raman tensors and χ⁽²⁾ with their ground state (14 atoms, 3×3×3 k-mesh, 5×5×5 k-mesh for the density and further k-points of its own for the field's response): 5.7 min on 16 vCPUs (Intel Xeon)."]}}